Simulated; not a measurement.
{"formula": "Ba3CaGa4", "space_group": "C2/m", "property": "relaxed structure and formation energy", "method": {"name": "r²SCAN", "program": "dft", "known_error": "On alloys and other crystals with few anions or none in our tests, it missed measured formation enthalpies by 0.05 eV per atom and volumes by 1.5% on average. Its competing phases and elements may have used any of our builds. Put on one zero, their energies agreed within 0.13 meV per atom in nine of ten, but about one magnetic run in fifty ended in another state."}, "notes": ["A learned potential took the relaxation's first steps, and DFT finished it. No distortion of lower symmetry was looked for, except any that an order of spins or orbitals brings, so the crystal may be unstable against one.", "The hull is built from a list of measured and predicted phases of these elements, in the same method. Most of those were relaxed by a learned potential and then loosely by DFT, which in a few left the potential's cell as it was.", "The states at the Fermi level are averaged over about 0.1 eV.", "A label such as Ba1 counts that element's sites, in the structure's order.", "The formation energy is relative to bcc Ba, fcc Ca and α-Ga.", "Our list of phases has no other structure of this formula, so none was compared."], "caution": "Some of these results are doubtful; see the notes after them.", "structure": {"cell": {"a": 10.793, "b": 7.621, "c": 8.735, "beta": 125.2}, "sites": [["Ba", "2a", 0, 0, 0], ["Ba", "4i", 0.4506, 0, 0.701], ["Ca", "2c", 0, 0, 0.5], ["Ga", "8j", 0.231, 0.168, 0.8636]], "relaxed_in": "r²SCAN", "before_relaxation": {"source": "a calculated one from the Alexandria database", "space_group": "C2/m", "cell": {"a": 10.861, "b": 7.658, "c": 8.694, "beta": 124.97}, "sites": [["Ba", "2a", 0, 0, 0], ["Ba", "4i", 0.4468, 0, 0.6975], ["Ca", "2c", 0, 0, 0.5], ["Ga", "8j", 0.2344, 0.171, 0.8621]]}}, "values": {"formation_energy_eV_per_atom": -0.398, "energy_above_hull_meV_per_atom": 101, "cohesive_energy_eV_per_atom": 2.84, "band_gap_eV": 0.0, "states_at_fermi_level_per_eV_per_atom": 0.84, "unenhanced_sommerfeld_coefficient_mJ_per_K2_per_mol_of_atoms": 1.97, "density_g_per_cm3": 4.13, "volume_Å3_per_atom": 36.7, "magnetic_order": "ferromagnetic", "kind_of_order_is_decided_in_this_method": false, "net_moment_μB_per_formula_unit": 0.42, "dimensions_of_bonding": 3, "is_polar": false, "nearest_neighbours_Å": {"Ga–Ga": 2.51, "Ca–Ga": 2.97, "Ba–Ga": 3.5}, "neighbours": {"Ba1": "8 Ga (4 at 3.50 and 4 at 3.56 Å) and 2 Ca at 4.37 Å", "Ba2": "6 Ga (2 at 3.55, 2 at 3.58 and 2 at 3.63 Å), 3 Ca (1 at 4.11 and 2 at 4.35 Å) and 1 Ba at 4.22 Å", "Ca": "4 Ga at 2.97 Å and 8 Ba (2 at 4.11, 4 at 4.35 and 2 at 4.37 Å)", "Ga": "2 Ga at 2.51 and 2.56 Å (120° apart), 1 Ca at 2.97 Å and 5 Ba at 3.50 to 3.63 Å"}, "lowest_mixture_of_other_formulas": [{"formula": "Ba5Ga6", "space_group": "P6_3/mcm", "share_of_atoms": 0.423, "formation_energy_eV_per_atom": -0.515, "structure_is_from": "the Materials Project"}, {"formula": "Ba8Ga7", "space_group": "P2_13", "share_of_atoms": 0.343, "formation_energy_eV_per_atom": -0.468, "structure_is_from": "the Materials Project"}, {"formula": "Ca8Ga7", "space_group": "P2_13", "share_of_atoms": 0.234, "formation_energy_eV_per_atom": -0.519, "structure_is_by_analogy": true}], "energy_above_that_mixture_meV_per_atom": 101}, "notes_on_the_results": {"notes": ["The magnetic order is undecided, since no order with opposed spins was tried. DFT often gives a metal weak moments that the real one lacks, so this one's may not be real."]}, "run_times": {"relaxation_and_ground_state": ["The learned potential PET-MAD, first guess at the structure, which DFT may not use (8 atoms): 14 s on 4 vCPUs (AMD EPYC).", "r²SCAN single point, 4 runs (8 atoms): from 26 s (36 k-points, spin-polarised) to 36 s (120 k-points, spin-polarised, light settings) on 4 vCPUs (Intel Xeon), summing to 2.0 min.", "r²SCAN relaxation, 2 runs (8 atoms, spin-polarised): 20 s (144 k-points, 6 steps) and 67 s (336 k-points, 4 steps) on 16 vCPUs.", "r²SCAN single point with band energies (8 atoms, 336 k-points, bands at 216 k-points, spin-polarised): 1.9 min on 16 vCPUs (Intel Xeon).", "Together these used 63 vCPU-minutes."]}}